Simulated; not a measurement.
{"material": "amorphous Be₂Y₂O₅ on monolayer WSe₂", "family": "amorphous insulators on monolayer channels", "design": {"channel": "WSe2", "host": "Be", "guest": "Y", "share": 0.5, "nitrogen": 0}, "what": "one periodic stack of amorphous Be₂Y₂O₅ and monolayer WSe₂, with two interfaces", "formula": "Be30W12Y30H8O79Se24", "method": "A stack is periodic, with one perfect trigonal prismatic sheet of 12 formula units between the two faces of a film of the insulator. The film was melted and quenched alone by the learned potential PET-MAD, with every mass set to 25 u, and four hydrogens on each face, which extra anions balance (two H₂O in an oxide). Restraints kept it within 21 Å, the anions apart, and each hydrogen on an anion near its face. That potential, with D3's dispersion, laid the sheet on the film and set the stack's height. Then r²SCAN+rVV10 relaxed its atoms for up to about eight steps at Γ, and r²SCAN at one other k-point lined up the sheet and the film's middle by the potentials at their atoms. The insulator's edges are medians over 6 cells of the glass alone, which PET-MAD quenched and r²SCAN relaxed. They are from PBE0 with 1/ε∞ of exact exchange, in one snapshot of PET-MAD's zero-point and 300 K vibrations. The sheet is cut from the 2H crystal, as r²SCAN+rVV10 relaxes that. Its edges are the free sheet's in HSE06, each moved as spin–orbit coupling moves r²SCAN's. The code is our DFT code, but for the crystal, the spin–orbit shifts and the glass's ε∞, which are VASP's.", "check_against_measurements": {"summary": "This method failed its check, against 20 barriers for holes by photoemission on MoS₂ and WS₂ of one or more layers. A change of insulator was 1.31 eV off (root mean square), where 0.5 was allowed and predicting no change gives 1.28. The values were 1.0 eV off, and the worst, one each of TiO₂ and ZnO, 2.5 eV. Three changes of channel on silica were 0.95 eV off, against 0.57. Six conduction edges by internal photoemission were from 0.4 eV too low to 1.4 eV too high. These figures are from before hydrogen was tethered to the anions in the melt. The channel's gap, which the barrier for electrons subtracts, is unchecked, as are the density, the permittivity and the bonds.", "properties": {}}, "caveats": ["The barriers rest on the dipoles of the film's faces, which the potential and the assumed amount of hydrogen set, and the standard errors leave that out. The potential feels no long-range field, and nothing keeps a film unpolarised. So a stack's barriers are for the film's middle, between faces whose own can differ by 2 eV. An insulator that is grown on a sheet may meet it quite differently, and its screening of the sheet's gap isn't included.", "A stack has a gap if r²SCAN gives it over 0.3 eV at its one k-point. The others are averaged in, and the mean is unsound if they are the majority.", "By our own rule, a cell is partly crystallised if its cations' strongest Bragg peak is over half a perfect crystal's. Glassy ones have 0.15 to 0.4 of it, and some lie between.", "The hybrid's gaps of these glasses can miss those of real films by about 2 eV either way. Silica's is 9.9 eV against a measured 8.9 (Afanas'ev and Stesmans, 2000).", "The quick quench leaves defects in some films, such as molecules of water, or silicon with under four anions."], "this_stack": {"electron_barrier_ev": 3.005, "hole_barrier_ev": 1.811, "r2scan_gap_at_one_k_point_ev": 2.155}, "mean_of_all_stacks": {"electron_barrier_ev": 2.853, "hole_barrier_ev": 1.963, "percent_with_a_gap": 100.0}, "partly_crystallised": false, "strongest_bragg_peak_of_the_cations": 0.168, "closest_pair_across_without_hydrogen": {"atoms": "Se–O", "angstrom": 2.96}, "hydrogens_on_no_anion": 0, "oxygens_with_two_or_more_hydrogens": 0, "quench_ps": 15.0, "structure_from_learned_potential": {"lattice_angstrom": [[11.424, 0.0, 0.0], [-5.712, 9.894, 0.0], [0.0, 0.0, 23.289]], "sites_fractional": [["W", 0.1464, 0.6552, 0.0742], ["Se", 0.8108, 0.3218, 0.0023], ["Se", 0.8139, 0.3214, 0.1447], ["W", 0.3118, 0.987, 0.0747], ["Se", 0.9798, 0.6555, 0.0029], ["Se", 0.981, 0.6545, 0.1468], ["W", 0.1461, 0.1545, 0.0729], ["Se", 0.8144, 0.8206, 0.003], ["Se", 0.813, 0.8225, 0.1471], ["W", 0.313, 0.4885, 0.073], ["Se", 0.9779, 0.1535, 0.0018], ["Se", 0.9764, 0.1555, 0.1423], ["W", 0.4772, 0.8203, 0.0747], ["Se", 0.1468, 0.4898, 0.0015], ["Se", 0.1463, 0.4869, 0.1446], ["W", 0.4787, 0.3203, 0.0739], ["Se", 0.1449, 0.9858, 0.0028], ["Se", 0.1458, 0.9897, 0.146], ["W", 0.6477, 0.6579, 0.075], ["Se", 0.3135, 0.3214, 0.0017], ["Se", 0.3128, 0.3218, 0.1436], ["W", 0.8115, 0.9853, 0.0737], ["Se", 0.4816, 0.6567, 0.0025], ["Se", 0.4777, 0.6533, 0.1452], ["W", 0.645, 0.155, 0.0745], ["Se", 0.3123, 0.8216, 0.0026], ["Se", 0.3121, 0.8208, 0.1465], ["W", 0.8152, 0.4894, 0.0749], ["Se", 0.478, 0.1531, 0.0029], ["Se", 0.4789, 0.155, 0.1461], ["W", 0.9791, 0.8209, 0.0754], ["Se", 0.6483, 0.4911, 0.0049], ["Se", 0.6456, 0.4877, 0.1451], ["W", 0.9794, 0.3234, 0.0724], ["Se", 0.6444, 0.9873, 0.0045], ["Se", 0.6453, 0.9871, 0.1454], ["O", 0.6685, 0.9456, 0.7865], ["O", 0.2556, 0.9842, 0.8546], ["O", 0.1711, 0.7356, 0.5897], ["O", 0.0162, 0.2379, 0.4199], ["Be", 0.9742, 0.0392, 0.7009], ["Y", 0.6541, 0.9124, 0.3126], ["Be", 0.8199, 0.4043, 0.5392], ["O", 0.5247, 0.5351, 0.4934], ["Y", 0.0044, 0.7856, 0.6964], ["O", 0.9037, 0.3435, 0.666], ["Y", 0.6704, 0.2873, 0.3391], ["Be", 0.6619, 0.6577, 0.5178], ["Be", 0.9227, 0.7052, 0.456], ["O", 0.3999, 0.3134, 0.4364], ["O", 0.4516, 0.7381, 0.2822], ["O", 0.4967, 0.9782, 0.7152], ["Be", 0.7716, 0.5887, 0.5756], ["O", 0.8104, 0.3849, 0.4697], ["O", 0.2432, 0.5652, 0.6969], ["Y", 0.3347, 0.1178, 0.3984], ["Y", 0.7712, 0.8247, 0.8108], ["Be", 0.4538, 0.6074, 0.2695], ["O", 0.3815, 0.0981, 0.7522], ["Y", 0.9084, 0.894, 0.5138], ["O", 0.4477, 0.9586, 0.5928], ["O", 0.499, 0.1908, 0.5226], ["O", 0.7961, 0.2548, 0.5626], ["Y", 0.819, 0.1864, 0.4724], ["O", 0.3444, 0.4583, 0.2726], ["O", 0.0937, 0.3868, 0.2983], ["Be", 0.4965, 0.0865, 0.4773], ["O", 0.5844, 0.0579, 0.8744], ["Y", 0.4371, 0.3121, 0.704], ["O", 0.9633, 0.1125, 0.6444], ["Y", 0.4733, 0.1567, 0.8421], ["O", 0.0753, 0.3659, 0.5884], ["O", 0.5503, 0.157, 0.4129], ["O", 0.4904, 0.3759, 0.7924], ["O", 0.8026, 0.5173, 0.8212], ["Be", 0.8575, 0.0425, 0.8758], ["Be", 0.6355, 0.4766, 0.8315], ["Be", 0.4771, 0.512, 0.8019], ["O", 0.955, 0.9932, 0.8603], ["O", 0.1197, 0.0289, 0.5803], ["Y", 0.1852, 0.5614, 0.5385], ["Y", 0.183, 0.5904, 0.7863], ["O", 0.7248, 0.9073, 0.8943], ["Y", 0.083, 0.3281, 0.6846], ["O", 0.0099, 0.3692, 0.7755], ["Be", 0.0673, 0.9164, 0.4306], ["Y", 0.3426, 0.7794, 0.6568], ["O", 0.4998, 0.7549, 0.7121], ["O", 0.9058, 0.8285, 0.4221], ["O", 0.7995, 0.6479, 0.504], ["Y", 0.0624, 0.9877, 0.3033], ["Y", 0.1576, 0.4578, 0.3873], ["Y", 0.83, 0.3848, 0.7413], ["O", 0.3644, 0.5072, 0.4033], ["O", 0.3541, 0.7299, 0.482], ["O", 0.7971, 0.4606, 0.2745], ["Be", 0.3719, 0.7637, 0.3291], ["O", 0.8542, 0.8727, 0.7101], ["O", 0.9671, 0.8009, 0.7914], ["Y", 0.6112, 0.3911, 0.474], ["O", 0.9082, 0.6813, 0.614], ["Be", 0.0128, 0.6455, 0.5895], ["O", 0.1349, 0.1968, 0.2537], ["Y", 0.6649, 0.7572, 0.6627], ["Be", 0.9742, 0.6651, 0.8051], ["O", 0.0956, 0.6883, 0.8457], ["Y", 0.7825, 0.6821, 0.3518], ["O", 0.7297, 0.0885, 0.381], ["Be", 0.8451, 0.0516, 0.6015], ["O", 0.5988, 0.021, 0.4781], ["O", 0.6525, 0.186, 0.784], ["Y", 0.1143, 0.212, 0.5509], ["O", 0.1308, 0.0305, 0.6999], ["O", 0.4793, 0.5233, 0.6827], ["Be", 0.0959, 0.1589, 0.4157], ["O", 0.473, 0.8795, 0.3732], ["Be", 0.2224, 0.8336, 0.84], ["Y", 0.4253, 0.4925, 0.5874], ["O", 0.27, 0.4073, 0.5121], ["Be", 0.3545, 0.931, 0.7491], ["O", 0.6568, 0.6346, 0.5878], ["Be", 0.5537, 0.1361, 0.7304], ["Y", 0.2618, 0.9576, 0.556], ["O", 0.5985, 0.6061, 0.2769], ["Y", 0.2127, 0.7753, 0.4299], ["O", 0.3451, 0.1153, 0.6404], ["O", 0.7009, 0.4266, 0.5667], ["O", 0.8914, 0.0783, 0.5344], ["O", 0.8759, 0.9914, 0.3046], ["O", 0.0868, 0.5399, 0.4536], ["O", 0.6239, 0.6105, 0.8245], ["O", 0.2192, 0.6752, 0.3456], ["O", 0.9119, 0.3976, 0.3661], ["O", 0.3401, 0.9775, 0.4681], ["O", 0.9645, 0.504, 0.5658], ["O", 0.6504, 0.7626, 0.3663], ["O", 0.6076, 0.2737, 0.6906], ["O", 0.7253, 0.1526, 0.2764], ["O", 0.3222, 0.8236, 0.7962], ["O", 0.9912, 0.6063, 0.7422], ["O", 0.7025, 0.931, 0.6126], ["O", 0.4568, 0.2278, 0.32], ["O", 0.36, 0.5338, 0.7854], ["Be", 0.9294, 0.4826, 0.4265], ["O", 0.2322, 0.8727, 0.7009], ["Y", 0.5442, 0.8675, 0.5457], ["O", 0.0689, 0.8173, 0.486], ["O", 0.6758, 0.7979, 0.499], ["Be", 0.3941, 0.5871, 0.7202], ["Y", 0.5104, 0.7109, 0.4329], ["Be", 0.962, 0.2197, 0.7948], ["Be", 0.5802, 0.0252, 0.4074], ["Y", 0.1084, 0.0163, 0.8056], ["Be", 0.9331, 0.3612, 0.6], ["O", 0.1579, 0.9222, 0.3771], ["O", 0.8527, 0.1555, 0.8423], ["Be", 0.275, 0.0264, 0.6957], ["Y", 0.0017, 0.5978, 0.3131], ["Be", 0.3784, 0.4293, 0.4626], ["Be", 0.695, 0.0848, 0.8198], ["Be", 0.5548, 0.8933, 0.7442], ["Be", 0.1952, 0.3538, 0.2708], ["O", 0.0217, 0.1493, 0.7552], ["Y", 0.5939, 0.1942, 0.6018], ["O", 0.5898, 0.363, 0.8833], ["Be", 0.2031, 0.1169, 0.6358], ["O", 0.2572, 0.2831, 0.6334], ["O", 0.094, 0.0611, 0.4619], ["O", 0.9413, 0.624, 0.4033], ["O", 0.4004, 0.6662, 0.5906], ["Y", 0.9219, 0.1982, 0.3271], ["O", 0.9586, 0.7601, 0.2936], ["O", 0.1733, 0.1732, 0.3601], ["O", 0.651, 0.4656, 0.3788], ["Y", 0.4455, 0.4031, 0.3421], ["H", 0.7318, 0.1781, 0.2364], ["H", 0.6104, 0.5642, 0.243], ["H", 0.7678, 0.4811, 0.2391], ["H", 0.1032, 0.1804, 0.2146], ["H", 0.8158, 0.4757, 0.8547], ["H", 0.6008, 0.0411, 0.9131], ["H", 0.6406, 0.9041, 0.8862], ["H", 0.6371, 0.3863, 0.9192]]}, "structure_after_r2scan": {"lattice_angstrom": [[11.424, 0.0, 0.0], [-5.712, 9.894, 0.0], [0.0, 0.0, 23.289]], "sites_fractional": [["W", 0.1152, 0.6388, 0.0717], ["Se", 0.7801, 0.3056, 1.0], ["Se", 0.783, 0.3056, 0.1432], ["W", 0.2813, 0.9715, 0.0724], ["Se", 0.9481, 0.6393, 0.0003], ["Se", 0.9498, 0.6386, 0.1444], ["W", 0.1157, 0.1388, 0.0711], ["Se", 0.7826, 0.8041, 0.0009], ["Se", 0.7826, 0.806, 0.1457], ["W", 0.2819, 0.4713, 0.0711], ["Se", 0.9467, 0.1368, 0.9997], ["Se", 0.9466, 0.1391, 0.1414], ["W", 0.4457, 0.8039, 0.0731], ["Se", 0.1156, 0.473, 0.9992], ["Se", 0.1152, 0.471, 0.1431], ["W", 0.4481, 0.3049, 0.0716], ["Se", 0.1142, 0.9702, 0.0002], ["Se", 0.1153, 0.9736, 0.1443], ["W", 0.6161, 0.6411, 0.0735], ["Se", 0.2824, 0.3049, 0.9989], ["Se", 0.2828, 0.3058, 0.1424], ["W", 0.7809, 0.9692, 0.0722], ["Se", 0.4499, 0.6402, 0.0005], ["Se", 0.4459, 0.6368, 0.144], ["W", 0.6145, 0.1387, 0.0726], ["Se", 0.2815, 0.8057, 0.0001], ["Se", 0.2799, 0.8046, 0.1446], ["W", 0.7826, 0.4729, 0.0726], ["Se", 0.4478, 0.1377, 0.0002], ["Se", 0.4481, 0.1389, 0.1442], ["W", 0.9481, 0.805, 0.0732], ["Se", 0.6158, 0.4761, 0.0023], ["Se", 0.6144, 0.4712, 0.144], ["W", 0.9482, 0.3064, 0.0707], ["Se", 0.6135, 0.9697, 0.0027], ["Se", 0.6142, 0.9706, 0.1444], ["O", 0.6795, 0.9538, 0.7867], ["O", 0.2662, 0.9907, 0.8544], ["O", 0.1769, 0.7403, 0.5912], ["O", 0.0236, 0.2404, 0.421], ["Be", 0.9799, 0.0444, 0.7014], ["Y", 0.6599, 0.9137, 0.3142], ["Be", 0.8255, 0.4071, 0.5402], ["O", 0.5305, 0.5377, 0.4938], ["Y", 0.0161, 0.7936, 0.6958], ["O", 0.9126, 0.3489, 0.6666], ["Y", 0.6764, 0.2897, 0.3393], ["Be", 0.6677, 0.6603, 0.5179], ["Be", 0.9286, 0.7083, 0.4561], ["O", 0.4063, 0.3158, 0.4368], ["O", 0.4558, 0.7385, 0.2828], ["O", 0.5083, 0.9862, 0.7152], ["Be", 0.7774, 0.5921, 0.5758], ["O", 0.8154, 0.3872, 0.4709], ["O", 0.2531, 0.5694, 0.6978], ["Y", 0.342, 0.1198, 0.3992], ["Y", 0.7829, 0.8325, 0.8106], ["Be", 0.4562, 0.6067, 0.2711], ["O", 0.392, 0.1051, 0.7523], ["Y", 0.9132, 0.8963, 0.5143], ["O", 0.454, 0.9611, 0.5934], ["O", 0.5066, 0.1929, 0.5229], ["O", 0.8031, 0.2577, 0.5636], ["Y", 0.8253, 0.1892, 0.473], ["O", 0.3463, 0.4564, 0.2727], ["O", 0.0979, 0.3921, 0.2996], ["Be", 0.5037, 0.0886, 0.4779], ["O", 0.5935, 0.0669, 0.8741], ["Y", 0.4469, 0.3177, 0.7042], ["O", 0.9704, 0.1173, 0.6449], ["Y", 0.4832, 0.1653, 0.8413], ["O", 0.0829, 0.3703, 0.5889], ["O", 0.5577, 0.1588, 0.4133], ["O", 0.5007, 0.3805, 0.794], ["O", 0.816, 0.5271, 0.8215], ["Be", 0.8657, 0.0492, 0.8759], ["Be", 0.6497, 0.4838, 0.8325], ["Be", 0.4887, 0.5177, 0.8025], ["O", 0.9642, 0.0008, 0.8607], ["O", 0.1284, 0.0343, 0.5813], ["Y", 0.1917, 0.5652, 0.5395], ["Y", 0.1927, 0.5954, 0.787], ["O", 0.7326, 0.9151, 0.8947], ["Y", 0.0924, 0.333, 0.685], ["O", 0.0202, 0.3761, 0.7758], ["Be", 0.0739, 0.9199, 0.4315], ["Y", 0.3499, 0.7836, 0.6576], ["O", 0.5098, 0.7605, 0.7126], ["O", 0.9127, 0.8316, 0.4221], ["O", 0.8048, 0.6504, 0.5037], ["Y", 0.0667, 0.9872, 0.3049], ["Y", 0.1647, 0.46, 0.3892], ["Y", 0.8405, 0.3923, 0.741], ["O", 0.3717, 0.5097, 0.4036], ["O", 0.3597, 0.7316, 0.4825], ["O", 0.8044, 0.4602, 0.2738], ["Be", 0.378, 0.766, 0.3302], ["O", 0.8638, 0.8786, 0.7102], ["O", 0.9791, 0.8093, 0.7911], ["Y", 0.6174, 0.3936, 0.4745], ["O", 0.9143, 0.6873, 0.6138], ["Be", 0.0185, 0.65, 0.5897], ["O", 0.1247, 0.1969, 0.2535], ["Y", 0.6738, 0.7602, 0.6631], ["Be", 0.9854, 0.6733, 0.8047], ["O", 0.106, 0.6947, 0.8458], ["Y", 0.7892, 0.6842, 0.352], ["O", 0.7371, 0.0882, 0.3824], ["Be", 0.8528, 0.0562, 0.6017], ["O", 0.6052, 0.0232, 0.4789], ["O", 0.6643, 0.1942, 0.7839], ["Y", 0.1215, 0.2163, 0.5511], ["O", 0.1426, 0.0397, 0.7009], ["O", 0.4885, 0.5282, 0.6835], ["Be", 0.1046, 0.1628, 0.416], ["O", 0.4802, 0.8819, 0.3739], ["Be", 0.2335, 0.8401, 0.8394], ["Y", 0.4317, 0.4972, 0.588], ["O", 0.2763, 0.4117, 0.512], ["Be", 0.366, 0.9385, 0.749], ["O", 0.6627, 0.6378, 0.5878], ["Be", 0.5655, 0.1439, 0.7307], ["Y", 0.2695, 0.9622, 0.5567], ["O", 0.6007, 0.6057, 0.2769], ["Y", 0.2173, 0.7774, 0.431], ["O", 0.3553, 0.1235, 0.6408], ["O", 0.7069, 0.4299, 0.5676], ["O", 0.899, 0.082, 0.5346], ["O", 0.8809, 0.99, 0.3064], ["O", 0.0916, 0.5414, 0.4546], ["O", 0.6368, 0.6166, 0.8242], ["O", 0.2259, 0.6771, 0.3473], ["O", 0.9155, 0.3974, 0.3679], ["O", 0.3469, 0.9799, 0.4688], ["O", 0.9706, 0.5079, 0.5665], ["O", 0.6554, 0.7616, 0.3667], ["O", 0.6178, 0.2808, 0.691], ["O", 0.7324, 0.1518, 0.2773], ["O", 0.333, 0.8298, 0.7954], ["O", 0.0021, 0.6146, 0.7418], ["O", 0.7118, 0.933, 0.6124], ["O", 0.4632, 0.2297, 0.3204], ["O", 0.3711, 0.539, 0.7865], ["Be", 0.9343, 0.4844, 0.4278], ["O", 0.2433, 0.881, 0.7009], ["Y", 0.551, 0.8705, 0.5463], ["O", 0.0746, 0.8199, 0.4865], ["O", 0.682, 0.8006, 0.4991], ["Be", 0.4039, 0.5925, 0.7211], ["Y", 0.5166, 0.7132, 0.4337], ["Be", 0.9708, 0.2264, 0.7955], ["Be", 0.5875, 0.0276, 0.4082], ["Y", 0.1187, 0.0237, 0.8058], ["Be", 0.9407, 0.365, 0.6005], ["O", 0.164, 0.9251, 0.378], ["O", 0.8622, 0.164, 0.8434], ["Be", 0.2855, 0.0344, 0.6962], ["Y", 0.0079, 0.5949, 0.3146], ["Be", 0.3847, 0.4325, 0.4629], ["Be", 0.7054, 0.0934, 0.8199], ["Be", 0.5655, 0.9003, 0.7443], ["Be", 0.1958, 0.3551, 0.2715], ["O", 0.0275, 0.1536, 0.7559], ["Y", 0.6006, 0.1966, 0.6028], ["O", 0.6072, 0.3697, 0.8844], ["Be", 0.2124, 0.1241, 0.6365], ["O", 0.2646, 0.2889, 0.6346], ["O", 0.1023, 0.0642, 0.462], ["O", 0.9468, 0.6256, 0.4039], ["O", 0.407, 0.6706, 0.5912], ["Y", 0.9284, 0.1994, 0.3286], ["O", 0.9661, 0.7602, 0.2937], ["O", 0.1814, 0.1783, 0.3598], ["O", 0.6572, 0.4673, 0.3786], ["Y", 0.4505, 0.4043, 0.3429], ["H", 0.7389, 0.1786, 0.2376], ["H", 0.6083, 0.5578, 0.2442], ["H", 0.7759, 0.4915, 0.2413], ["H", 0.0712, 0.1771, 0.2191], ["H", 0.836, 0.4871, 0.8538], ["H", 0.6055, 0.0438, 0.9124], ["H", 0.6488, 0.9112, 0.8848], ["H", 0.6728, 0.3813, 0.913]]}, "definitions": "The barrier for holes is the channel's valence edge less the insulator's, and that for electrons is the insulator's conduction edge less the channel's. By our own rule, the glass's valence edge passes over one filled level for every 20 anions, which in oxides usually puts it 0.2 to 0.7 eV under the highest, and with nitrogen can put it further. Its conduction edge passes over up to as many empty levels that are spread over fewer than ten atoms.", "run_times": ["r²SCAN and HSE06 on the channel in our DFT code, 2 runs (3 to 12 atoms): 24 to 45 s each on 16 vCPUs (AMD EPYC, Intel Xeon).", "melt, quench and vibrations of the glass with PET-MAD, 6 runs (117 atoms): 1,626 to 2,444 s each on 4 vCPUs (AMD EPYC).", "r²SCAN relaxation of the glass in our DFT code, 6 runs (117 atoms): 111 to 686 s each on 16 vCPUs (AMD EPYC, Intel Xeon).", "levels of the glass in our DFT code, once with HSE06 and twice with dielectric-dependent PBE0, 6 runs (117 atoms): 167 to 436 s each on 16 vCPUs (AMD EPYC, Intel Xeon).", "melt and quench of the film with PET-MAD, 16 runs (147 atoms): 973 to 2,232 s each on 4 vCPUs (AMD EPYC, Intel Xeon).", "relaxation of the sheet on the film with PET-MAD and D3, 16 runs (183 atoms): 476 to 751 s each on 4 vCPUs (AMD EPYC).", "r²SCAN+rVV10 relaxation of the stack in our DFT code, 16 runs (183 atoms): 81 to 248 s each on 16 vCPUs (AMD EPYC, Intel Xeon)."]}